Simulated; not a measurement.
{"formula": "CsRb3Cu2As2", "space_group": "Pm", "property": "effective masses", "method": {"name": "r²SCAN+rVV10 without spin–orbit coupling or phonons, as the bare bands' conductivity masses, averaged over each edge's carriers at 300 K", "program": "The DFT code and BoltzTraP2 26.3.1", "known_error": "In our tests against HSE06 with spin–orbit coupling, r²SCAN's mean masses were 8% off for the electrons of 12 semiconductors and 13% off for the holes of nine, which were mostly too light."}, "notes": ["A carrier's mass is the harmonic mean over directions.", "The distance to the next band is the least at one k-point, among the states within 0.1 eV of the edge.", "A density-of-states mass gives the effective density of states at 300 K, and can lie under the conductivity mass where a band isn't parabolic.", "The remaining notes are on the crystal's structure and ground state.", "The gap in r²SCAN+rVV10 is typically 20 to 30% too narrow, by our tests."], "structure": {"cell": {"a": 6.258, "b": 6.115, "c": 6.878, "beta": 108.99}, "sites": [["Cs", "1a", 0, 0, 0], ["Rb", "1a", 0.3494, 0, 0.6774], ["Rb", "1b", 0.0812, 0.5, 0.3454], ["Rb", "1b", 0.7392, 0.5, 0.6708], ["Cu", "2c", 0.5464, 0.2516, 0.177], ["As", "1a", 0.7524, 0, 0.4175], ["As", "1b", 0.3351, 0.5, 0.9368]], "relaxed_in": "r²SCAN+rVV10", "starting_structure": "a calculated one from the Open Quantum Materials Database"}, "values": {"electron_mass_mₑ": 0.39, "electron_masses_by_direction_mₑ": {"along b": 0.3, "at 2° from the normal to the bc plane": 0.44, "at 2° from c": 0.5}, "electron_density_of_states_mass_mₑ": 0.39, "effective_density_of_conduction_states_at_300_K_per_cm3": 6.1e+18, "conduction_bottom_at": "Γ", "distance_to_the_next_conduction_band_eV": 0.33, "hole_mass_mₑ": 2.4, "hole_masses_by_direction_mₑ": {"at 7° from a": 1.7, "along b": 2.4, "at 7° from the normal to the ab plane": 3.8}, "hole_density_of_states_mass_mₑ": 2.1, "effective_density_of_valence_states_at_300_K_per_cm3": 7.4e+19, "valence_top_at": "Γ", "distance_to_the_next_valence_band_eV": 0.47}, "ground_state": {"method": "r²SCAN+rVV10", "program": "dft", "energy_above_hull_meV_per_atom": 5, "magnetic_order": "none"}, "run_times": {"this_property": ["r²SCAN+rVV10 single point with band energies, 5 runs (8 atoms, 36 k-points): from 8 s (bands at 218 k-points) to 26 s (bands at 281 k-points) on 16 vCPUs, summing to 74 s.", "BoltzTraP2, band interpolation and Boltzmann transport (8 atoms, 5 bands, 548 irreducible k-points): 6 s on 4 vCPUs (AMD EPYC).", "Together these used 20 vCPU-minutes."]}}